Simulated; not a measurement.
{"material": "amorphous SiO₂/largely crystalline HfO₂ with an oxide layer of 50% B and 50% Ce", "family": "dipole layers between amorphous silica and largely crystalline hafnia", "design": {"dopant": "B", "codopant": "Ce", "share": 50}, "added_cations_1e14_per_cm2": {"B": 3.63, "Ce": 3.63}, "method": "Learned potentials made this structure. NEP89 quenched the two films, and PET-MAD relaxed them, and then, with every mass set to 25 u, melted the middle of the stack at 5000 K, held it at 3200 K for 4.5 ps, cooled it to 1400 K in 9 ps and then to 100 K, and relaxed it. r²SCAN at 500 eV (PAW, Γ point, dipole correction) then relaxed it for up to 12 steps, towards 0.12 eV/Å. Atoms tagged 0 stayed where the potentials put them, and those tagged 2 moved as one body. The undoped stacks' and crystalline oxides' values were calculated beforehand in the DFT code, with the same PAW files. A threshold shift is the vacuum step of a blank, which is the same stack with a layer of HfO₂, less this stack's.", "check_against_measurements": "This method missed its check: for six elements, differences between mean shifts were 0.32 V off, where 0.25 was allowed and predicting no change gives 0.44. That supports a large change's direction, and not its size. The other quantities are unchecked. No measured shift was compared for B. No measured shift was compared for Ce.", "limits": "There is no silicon channel, gate metal or fixed charge, and the layer was put at the interface by hand. The potentials have no explicit long-range electrostatics. PET-MAD's energies favour large dipoles more than r²SCAN's do, so it probably exaggerates differences between layers. The slab's free faces can set its gap. The melt's height is fixed by an assumed volume for each oxide, which the added thickness mostly repeats.", "note": "This is one small glass. Its step scatters from glass to glass by 0.6 to 1.2 V, depending on the layer, so only the mean of many is a prediction. A state's shares are as the DFT code divides it among the atoms, and another division would give other shares.", "zero_of_the_shifts": "The blank only adds HfO₂ to HfO₂, which should shift nothing, yet its vacuum step lies 0.26 ± 0.05 V from that of the stack with no layer, for an unknown cause. So the zero of these shifts is unsure by about that much, and those from the blank were mostly more negative than the measured ones.", "threshold_shift_of_all_cells_V": {"mean": -0.518, "standard_error": 0.064, "cells": 124, "mean_from_the_stack_with_no_layer": -0.257}, "r2SCAN": {"vacuum_step_hafnia_less_silica_eV": -1.299, "slab_gap_eV": 1.096, "highest_filled_state_shares": {"O": 0.95, "Si": 0.0, "Hf": 0.05, "Ce": 0.0, "B": 0.0}, "lowest_empty_state_shares": {"O": 0.04, "Si": 0.0, "Hf": 0.0, "Ce": 0.95, "B": 0.0}, "threshold_shift_V": -0.096, "largest_force_left_eV_per_angstrom": 0.223, "dopants": {"B": {"effective_coordination_number": 2.93, "oxygen_bond_angstrom": 1.37, "share_of_its_oxygens_on_Si": 0.17, "share_of_its_oxygens_on_Hf": 0.67}, "Ce": {"effective_coordination_number": 4.02, "oxygen_bond_angstrom": 2.143, "share_of_its_oxygens_on_Si": 0.53, "share_of_its_oxygens_on_Hf": 0.2}}, "Si_O_Si_bridges": 43, "oxygens_on_one_Si": 10, "O_O_bonds": 0}, "structure_from_the_learned_potentials": {"cell_angstrom": [10.5, 10.5, 29.0], "elements": "O O Si O Si O O O O O Si Si O O O O O O O Si O O Si O O O O O Si O O O O Si O Si O Si O O Si O O O Si O O O Si O Si Si Si Si Si O O O O O O O O O Si Si Si Si O Si O Si O O O Hf O O O O O O O Hf Hf O O O O O Hf Hf O O O O O O Hf Hf O O Hf O Hf O O Hf Hf O Hf Hf O O Hf O Hf O O Hf O O O O O O Hf O Hf O O Hf O O O Hf O Hf Hf O O Hf Hf O O Ce O O B O O Ce B O B O O O Ce O Ce O O O O B", "tags": "1110110010000111110001001100101010111010100110110100000000110000011111112122121211122221112122111121111112211221122212222121222211221112112221121111111111111111111111", "positions_angstrom": [[2.423, 2.695, 12.761], [1.578, 5.225, 9.961], [2.203, 0.534, 9.525], [2.556, 7.418, 8.716], [1.228, 1.74, 12.181], [10.127, 1.425, 16.28], [2.048, 0.667, 7.889], [3.734, 3.728, 5.956], [1.586, 9.567, 9.855], [0.396, 8.59, 7.672], [4.088, 7.032, 8.366], [5.14, 9.681, 6.837], [4.251, 5.845, 7.279], [9.202, 5.66, 18.329], [5.163, 10.317, 11.993], [10.442, 2.636, 12.707], [0.151, 7.341, 9.883], [1.046, 7.002, 12.234], [7.866, 5.01, 7.567], [4.957, 4.532, 6.64], [5.914, 10.472, 8.039], [8.289, 10.481, 9.31], [1.022, 4.642, 8.53], [4.654, 8.32, 7.576], [6.426, 1.344, 10.292], [6.36, 8.866, 10.197], [7.579, 8.41, 7.867], [7.849, 2.363, 8.306], [9.347, 2.969, 13.841], [9.134, 9.117, 5.795], [4.61, 2.474, 11.49], [1.551, 3.405, 7.618], [7.53, 4.343, 9.898], [1.189, 8.236, 9.02], [6.865, 8.318, 12.844], [0.547, 6.158, 10.945], [7.643, 0.312, 16.279], [7.139, 3.821, 8.386], [4.537, 7.705, 11.821], [9.204, 5.132, 5.424], [3.867, 3.425, 12.556], [6.347, 9.361, 5.762], [3.873, 10.435, 6.164], [3.853, 4.943, 11.912], [5.769, 8.805, 11.747], [7.524, 7.031, 5.68], [9.74, 5.153, 11.287], [1.44, 1.596, 10.53], [2.306, 0.413, 6.306], [3.795, 0.598, 9.871], [7.704, 5.474, 6.018], [7.001, 9.549, 8.862], [0.225, 5.644, 5.811], [2.143, 3.384, 6.076], [7.676, 8.526, 6.242], [5.615, 3.677, 7.857], [6.231, 4.824, 5.612], [2.024, 1.841, 5.572], [4.755, 6.346, 9.703], [8.886, 2.375, 10.682], [0.423, 7.21, 5.355], [0.58, 5.734, 7.405], [1.295, 9.807, 5.64], [1.266, 4.502, 5.247], [0.193, 8.676, 6.08], [4.825, 6.146, 11.343], [9.092, 3.99, 10.291], [7.913, 1.512, 9.693], [10.097, 3.988, 9.037], [9.021, 0.484, 15.443], [8.563, 1.553, 14.227], [4.975, 1.036, 10.911], [9.207, 6.906, 21.919], [2.165, 0.275, 18.116], [7.458, 9.659, 23.692], [5.71, 8.37, 23.312], [4.076, 2.994, 19.705], [2.212, 4.386, 21.729], [3.916, 8.276, 19.93], [3.962, 1.976, 23.751], [2.181, 8.002, 18.082], [6.274, 5.785, 12.015], [8.07, 3.959, 13.635], [9.214, 3.128, 23.317], [0.459, 0.542, 22.218], [5.716, 4.378, 21.732], [0.463, 1.976, 23.746], [7.338, 0.274, 20.039], [1.118, 0.22, 12.759], [9.247, 8.208, 18.074], [9.208, 8.371, 23.311], [9.191, 9.502, 19.649], [3.955, 9.661, 23.686], [7.459, 7.219, 23.739], [5.644, 7.798, 18.107], [0.533, 0.298, 20.104], [4.019, 5.512, 19.914], [7.479, 8.264, 19.822], [7.459, 5.787, 22.212], [7.279, 1.303, 18.102], [9.787, 9.699, 14.847], [10.127, 3.326, 17.665], [5.692, 9.299, 19.645], [0.493, 5.528, 20.098], [2.189, 9.413, 19.644], [3.957, 7.221, 23.738], [3.959, 4.416, 23.684], [2.268, 4.091, 19.601], [0.565, 1.538, 18.38], [0.455, 9.662, 23.683], [3.958, 5.79, 22.212], [7.579, 6.91, 18.265], [7.598, 2.979, 19.417], [7.464, 1.974, 23.753], [3.96, 0.542, 22.224], [0.461, 4.417, 23.68], [3.82, 6.869, 18.393], [5.713, 9.629, 21.734], [2.21, 6.909, 21.914], [5.714, 3.125, 23.319], [2.212, 1.657, 21.93], [9.528, 6.968, 14.216], [5.709, 6.903, 21.922], [0.157, 6.609, 16.295], [2.207, 9.632, 21.728], [9.212, 4.382, 21.729], [2.212, 3.128, 23.314], [5.713, 1.654, 21.937], [3.945, 1.456, 18.274], [8.095, 2.857, 16.567], [9.21, 1.657, 21.933], [7.461, 0.54, 22.225], [0.437, 8.305, 19.932], [9.219, 0.636, 18.445], [8.166, 6.815, 16.11], [2.208, 8.373, 23.308], [5.623, 2.634, 17.656], [5.858, 4.081, 19.469], [0.459, 5.792, 22.207], [7.464, 4.415, 23.687], [9.204, 9.632, 21.732], [9.318, 4.162, 19.59], [0.376, 6.914, 18.437], [0.46, 7.221, 23.734], [10.076, 3.544, 15.232], [1.738, 4.612, 16.002], [6.14, 5.281, 17.781], [5.592, 0.131, 18.139], [3.179, 10.44, 15.558], [0.545, 2.954, 19.891], [4.144, 5.757, 16.63], [6.415, 2.859, 15.123], [9.543, 2.86, 16.452], [2.017, 5.488, 18.123], [9.459, 6.819, 15.618], [6.117, 5.106, 15.39], [2.554, 9.479, 15.03], [2.214, 5.134, 14.36], [7.435, 6.346, 13.683], [4.728, 3.235, 13.938], [0.765, 8.743, 13.624], [3.83, 0.9, 16.074], [7.353, 5.512, 20.038], [2.306, 2.822, 17.872], [3.908, 0.32, 20.056], [5.445, 5.389, 16.546]]}, "structure_after_r2SCAN": {"cell_angstrom": [10.5, 10.5, 29.0], "elements": "O O Si O Si O O O O O Si Si O O O O O O O Si O O Si O O O O O Si O O O O Si O Si O Si O O Si O O O Si O O O Si O Si Si Si Si Si O O O O O O O O O Si Si Si Si O Si O Si O O O Hf O O O O O O O Hf Hf O O O O O Hf Hf O O O O O O Hf Hf O O Hf O Hf O O Hf Hf O Hf Hf O O Hf O Hf O O Hf O O O O O O Hf O Hf O O Hf O O O Hf O Hf Hf O O Hf Hf O O Ce O O B O O Ce B O B O O O Ce O Ce O O O O B", "tags": "1110110010000111110001001100101010111010100110110100000000110000011111112122121211122221112122111121111112211221122212222121222211221112112221121111111111111111111111", "positions_angstrom": [[2.524, 2.737, 12.766], [1.613, 5.209, 9.939], [2.27, 0.501, 9.49], [2.556, 7.418, 8.716], [1.375, 1.821, 12.039], [10.423, 1.561, 15.827], [2.048, 0.667, 7.889], [3.734, 3.728, 5.956], [1.585, 9.567, 9.866], [0.396, 8.59, 7.672], [4.088, 7.032, 8.366], [5.14, 9.681, 6.837], [4.251, 5.845, 7.279], [9.503, 5.759, 17.852], [5.176, 10.334, 12.014], [10.627, 2.831, 12.346], [0.129, 7.333, 9.851], [1.256, 7.008, 12.065], [7.866, 5.01, 7.567], [4.957, 4.532, 6.64], [5.914, 10.472, 8.039], [8.305, 10.47, 9.295], [1.022, 4.642, 8.53], [4.654, 8.32, 7.576], [6.458, 1.316, 10.3], [6.352, 8.879, 10.19], [7.579, 8.41, 7.867], [7.849, 2.363, 8.306], [9.526, 3.077, 13.479], [9.134, 9.117, 5.795], [4.604, 2.46, 11.391], [1.551, 3.405, 7.618], [7.534, 4.347, 9.893], [1.189, 8.236, 9.02], [6.928, 8.369, 12.786], [0.586, 6.149, 10.875], [7.891, 0.455, 15.847], [7.139, 3.821, 8.386], [4.562, 7.722, 11.832], [9.204, 5.132, 5.424], [3.949, 3.467, 12.459], [6.347, 9.361, 5.762], [3.873, 10.435, 6.164], [3.929, 4.95, 11.775], [5.785, 8.829, 11.737], [7.524, 7.031, 5.68], [9.742, 5.213, 11.249], [1.607, 1.672, 10.418], [2.306, 0.413, 6.306], [3.859, 0.484, 9.836], [7.704, 5.474, 6.018], [7.001, 9.549, 8.862], [0.225, 5.644, 5.811], [2.143, 3.384, 6.076], [7.676, 8.526, 6.242], [5.615, 3.677, 7.857], [6.231, 4.824, 5.612], [2.024, 1.841, 5.572], [4.804, 6.403, 9.671], [8.882, 2.378, 10.665], [0.423, 7.21, 5.355], [0.58, 5.734, 7.405], [1.295, 9.807, 5.64], [1.266, 4.502, 5.247], [0.193, 8.676, 6.08], [4.865, 6.192, 11.286], [9.093, 3.996, 10.285], [7.931, 1.498, 9.677], [10.103, 3.99, 9.041], [9.299, 0.589, 15.06], [8.851, 1.605, 13.816], [4.998, 1.005, 10.875], [9.51, 7.01, 21.422], [2.463, 0.373, 17.597], [7.761, 9.763, 23.196], [6.014, 8.474, 22.816], [4.414, 3.099, 19.14], [2.515, 4.49, 21.233], [4.207, 8.369, 19.444], [4.265, 2.08, 23.255], [2.484, 8.105, 17.583], [6.344, 5.847, 11.856], [8.194, 3.973, 13.278], [9.517, 3.232, 22.821], [0.762, 0.646, 21.722], [6.019, 4.482, 21.236], [0.766, 2.08, 23.25], [7.645, 0.376, 19.558], [1.228, 0.32, 12.628], [9.529, 8.301, 17.602], [9.512, 8.475, 22.815], [9.494, 9.592, 19.166], [4.258, 9.764, 23.19], [7.762, 7.323, 23.243], [5.936, 7.894, 17.626], [0.841, 0.396, 19.599], [4.306, 5.615, 19.44], [7.771, 8.372, 19.355], [7.762, 5.891, 21.716], [7.589, 1.41, 17.681], [10.02, 9.736, 14.585], [10.426, 3.448, 17.227], [5.982, 9.388, 19.164], [0.804, 5.617, 19.595], [2.489, 9.515, 19.148], [4.26, 7.325, 23.242], [4.263, 4.52, 23.188], [2.563, 4.196, 19.106], [0.865, 1.634, 17.9], [0.758, 9.766, 23.187], [4.261, 5.894, 21.716], [7.872, 7.005, 17.826], [7.857, 3.107, 18.932], [7.767, 2.078, 23.257], [4.263, 0.646, 21.728], [0.764, 4.521, 23.184], [4.107, 6.971, 17.913], [6.016, 9.733, 21.238], [2.513, 7.013, 21.418], [6.017, 3.229, 22.823], [2.516, 1.761, 21.434], [9.751, 7.131, 13.794], [6.012, 7.007, 21.426], [0.444, 6.796, 15.81], [2.51, 9.736, 21.232], [9.515, 4.486, 21.233], [2.516, 3.232, 22.818], [6.016, 1.757, 21.441], [4.237, 1.537, 17.754], [8.385, 2.966, 16.171], [9.513, 1.761, 21.437], [7.764, 0.644, 21.729], [0.741, 8.402, 19.44], [9.516, 0.726, 17.961], [8.444, 6.872, 15.687], [2.512, 8.477, 22.812], [5.912, 2.682, 16.97], [6.153, 4.231, 19.073], [0.762, 5.896, 21.711], [7.767, 4.519, 23.191], [9.507, 9.736, 21.236], [9.633, 4.265, 19.11], [0.675, 7.022, 17.949], [0.763, 7.325, 23.238], [10.286, 3.704, 14.818], [2.058, 4.63, 15.539], [6.42, 5.366, 17.364], [5.896, 0.251, 17.683], [3.488, 10.463, 15.114], [0.86, 3.045, 19.416], [4.442, 5.812, 16.176], [6.646, 2.86, 14.79], [9.814, 3.006, 16.028], [2.312, 5.581, 17.623], [9.727, 6.95, 15.184], [6.425, 5.131, 15.002], [2.857, 9.482, 14.634], [2.46, 5.426, 13.988], [7.642, 6.392, 13.404], [4.802, 3.346, 13.836], [1.007, 8.748, 13.398], [4.155, 0.935, 15.576], [7.659, 5.642, 19.571], [2.593, 2.923, 17.367], [4.186, 0.424, 19.548], [5.734, 5.435, 16.136]]}, "run_times": ["melt and quench of 2 cells with the learned potential PET-MAD, 64 runs (166 atoms): 3,548 to 6,232 s each on 4 vCPUs (AMD EPYC, Intel Xeon).", "r²SCAN relaxation, 127 runs (166 atoms): 503 to 9,206 s each on 16 vCPUs (AMD EPYC, Intel Xeon).", "HSE06 single point, 4 runs (166 atoms): 653 to 1,732 s each on 16 vCPUs (AMD EPYC, Intel Xeon)."]}